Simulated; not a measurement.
{"formula": "HgZnS2", "space_group": "I-42d", "property": "piezoelectric response", "method": {"name": "r²SCAN, from the Berry phases and stresses of strained cells, the Born charges and the vibrations at Γ, at 0 K", "program": "dft", "known_error": "In our tests of r²SCAN on three crystals like wurtzite, d₃₃ was 2 to 20% from the measured one, and a soft crystal's coefficients, or those whose electrons' and atoms' parts largely cancel, can be much further off."}, "notes": ["The coefficients are the independent ones of one domain, in Voigt's notation, with x along a and y in the plane of a and b. e is for a held strain, and d for a free crystal. Both change sign in the inverted crystal.", "The values leave out spin–orbit coupling."], "caution": "The crystal's structure or ground state is in some doubt; see the notes after the results.", "structure": {"cell": {"a": 5.684, "c": 11.142}, "sites": [["Hg", "4a", 0, 0, 0], ["Zn", "4b", 0, 0, 0.5], ["S", "8d", 0.2844, 0.25, 0.125]], "relaxed_in": "r²SCAN", "starting_structure": "a calculated one from the Alexandria database"}, "values": {"largest_longitudinal_e_C_per_m2": 0.48, "largest_longitudinal_d_pC_per_N": 7.0, "largest_shear_d_pC_per_N": 13.2, "size_of_hydrostatic_d_pC_per_N": 0.0, "largest_longitudinal_g_mV_m_per_N": 52.6, "largest_thickness_coupling_k2_percent": 1.5, "largest_shear_thickness_coupling_k2_percent": 3.8, "largest_clamped_film_e31f_C_per_m2": 0.46, "largest_harvesting_figure_GPa": 1.6, "e_C_per_m2": {"e14": 0.39, "e36": 0.46}, "d_pC_per_N": {"d14": 11.7, "d36": 13.2}, "elastic_constants_GPa": {"C11": 88.3, "C12": 60.0, "C13": 58.9, "C33": 83.7, "C44": 33.8, "C66": 34.6}}, "ground_state": {"method": "r²SCAN", "program": "dft", "energy_above_hull_meV_per_atom": 22, "magnetic_order": "none"}, "notes_on_the_results": {"notes": ["The longitudinal e is largest in size along (x, y, z) = (0.58, 0.58, 0.58), at +0.48 C/m². Of that, −0.90 comes from the electrons with the atoms held, and +1.38 from the atoms' shifts.", "A plate's most nearly longitudinal thickness vibration has a coupling k² of up to 1.5%, with the plate's normal along (x, y, z) = (0.58, 0.58, 0.56). Along it, the static permittivity with the cell held is 14.6, and the stiffness against stretching is 114 GPa. A shear thickness vibration's k² is up to 3.8%, with the normal along (x, y, z) = (0.73, 0.00, 0.69). Its motion is along (x, y, z) = (0.00, 1.00, 0.00), with an e of 0.42 C/m² in size and a stiffness at zero field of 34.2 GPa. The static permittivity along that normal is 15.1.", "In a film that its substrate holds in the plane, the transverse coefficient e₃₁,f, which is the charge on its faces for a stretch in the plane, is up to 0.46 C/m² in size, with the film's normal along c. With that normal, e₃₁,f is −0.46 C/m² for a stretch along (x, y, z) = (0.71, −0.71, 0.00), against +0.46 for one across that. Of the −0.46, +0.83 comes from the electrons with the atoms held, and −1.29 from the atoms' shifts, to which the vibration at 212 cm⁻¹ (77% S and 20% Zn, by kinetic energy) gives −0.77. The harvesting figure e₃₁,f²/ε is up to 1.6 GPa, with the normal along (x, y, z) = (0.58, 0.58, 0.58), where e₃₁,f is 0.45 C/m² in size and the film's relative permittivity is 14.8.", "In size, the largest longitudinal d is 7.0 pC/N, along (x, y, z) = (0.58, 0.58, 0.58). The largest voltage coefficient g of a plate with electrodes on its faces, which is d over the free crystal's permittivity, both along its normal, is 52.6 mV m/N, along (x, y, z) = (0.59, 0.59, 0.54). The largest shear coefficient of any cut is 13.2 pC/N in size, with the field along c, and the shear in the plane normal to the field. The crystal isn't polar, so an equal pressure on all sides gives no polarisation.", "The remaining notes are on the crystal's structure and ground state.", "Without spin–orbit coupling, a narrow gap in r²SCAN of a compound of Sb, Te, Hg or Tl can be too wide as well as too narrow."]}, "run_times": {"this_property": ["r²SCAN DFPT Γ-point phonons, permittivity and Born charges with their ground state (8 atoms, 147 k-points, 8×8×8 k-mesh for the density and further k-points of its own for the field's response): 47 s on 16 vCPUs (AMD EPYC).", "r²SCAN single point with Berry-phase polarisation, 3 runs (8 atoms, 8×8×8 k-mesh): 17 to 22 s each on 4 vCPUs, summing to 60 s.", "r²SCAN single point with Berry-phase polarisation, 2 runs (8 atoms, 8×8×8 k-mesh): 13 s each on 16 vCPUs (AMD EPYC).", "Together these used 23 vCPU-minutes."]}}